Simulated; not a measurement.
{"material": "amorphous Er₀.₆Sc₀.₄O₁.₅ on InAlAs₂", "family": "amorphous insulators on silicon, germanium and other cubic channels", "design": {"channel": "InAlAs2", "host": "Er", "guest": "Sc", "share": 0.4, "nitrogen": 0}, "what": "one periodic stack of amorphous Er₀.₆Sc₀.₄O₁.₅ and InAlAs₂(001), with two interfaces", "formula": "Al24Er34In24Sc22As40O96", "method": "A stack is periodic, with two abrupt interfaces on InAlAs₂(001), and has no native oxide, interlayer, hydrogen or fixed charge. Both of the channel's faces end in Al and In. The insulator has just enough extra anions to take the electrons of the faces' cut bonds. The channel is an unstrained, ordered cell of eight atoms, and not a random alloy. The insulator was melted and quenched between the faces by the learned potential PET-MAD, with every mass set to 25 u, under restraints that keep the channel whole, its back bonds free of anions, the anions apart and the film unpolarised. Then r²SCAN relaxed it for up to about eight steps at one k-point, with the channel's inner planes held, and lined up the two sides by the potentials at their atoms. The insulator's edges are medians over 6 cells of the glass alone, which PET-MAD quenched and r²SCAN relaxed. They are from PBE0 with 1/ε∞ of exact exchange, in one snapshot of PET-MAD's zero-point and 300 K vibrations. The channel's edges are HSE06's at r²SCAN's lattice, with the valence edge raised as spin–orbit coupling raises r²SCAN's. The code is our DFT code, but for the channel's lattice and spin–orbit shift and the glass's ε∞, which are VASP's.", "check_against_measurements": {"summary": "This method failed its check, against internal photoemission from one group on 12 channels and photoemission from seven groups on silicon. Between channels, a change in the insulator's conduction edge over the channel's valence edge was 0.68 eV off (root mean square), where 0.5 was allowed and predicting no change gives 0.70. A change of insulator was 0.69 eV off for electrons, against 0.64, and 0.87 for holes, against 0.92. Without silica, both were about twice as far off as predicting no change. Against internal photoemission, the conduction edges of insulators other than silica lay 0.5 eV too low on silicon, on average, and 0.5 eV too high on germanium. Barriers for holes were 0.7 eV too high on average, and Al₂O₃'s and HfO₂'s on silicon 0.9 to 2.3 eV too high. Nine of the alloy channels weren't compared, SiGe among them. The channel's gap, which the barrier for electrons subtracts, is unchecked, as are the density, the permittivity and the bonds.", "properties": {}}, "known_limit": "Where our DFT code holds a lanthanide's 4f shell in the core, it uses pslibrary's PAW files with an added f projector. That projector was set by agreement with VASP, so a repeat in VASP isn't wholly independent.", "caveats": ["The potential feels no long-range field, and it sets where the ions near the interface end up, and so the interface's dipole. Melting eight pairs again in r²SCAN moved their mean barriers by up to 0.7 eV, and the standard errors leave that out.", "A stack has a gap if r²SCAN gives it over 0.3 eV at its one k-point. The others are averaged in, and the mean is unsound if they are the majority.", "The learned potential treated Er as Y. DFT has Er with its 4f shell in the core, so the edges leave out any 4f levels.", "By our own rule, a cell is partly crystallised if its cations' strongest Bragg peak is over half a perfect crystal's. Glassy ones have 0.15 to 0.4 of it, and some lie between.", "The hybrid's gaps of these glasses can miss those of real films by about 2 eV either way. Silica's is 9.9 eV against a measured 8.9 (Afanas'ev and Stesmans, 2000)."], "this_stack": {"electron_barrier_ev": 1.791, "hole_barrier_ev": 2.614, "r2scan_gap_at_one_k_point_ev": 1.599}, "mean_of_all_stacks": {"electron_barrier_ev": 1.791, "hole_barrier_ev": 2.616, "percent_with_a_gap": 100.0}, "partly_crystallised": false, "strongest_bragg_peak_of_the_cations": 0.228, "mean_atom_of_the_channel_faces": {"bonds_to_insulator_anions": 1.938, "bonds_to_insulator_cations": 0.25, "bonds_along_the_face": 0.0, "share_with_under_four_bonds": 0.062}, "largest_force_left_ev_angstrom": 0.439, "quench_ps": 14.1, "structure_from_learned_potential": {"lattice_angstrom": [[11.771, 0.0, 0.0], [0.0, 11.771, 0.0], [0.0, 0.0, 32.672]], "sites_fractional": [["Al", 0.9863, 0.9845, 0.4553], ["In", 0.2717, 0.2862, 0.4558], ["Al", 0.0445, 0.5225, 0.4609], ["In", 0.2379, 0.7478, 0.447], ["Al", 0.5282, 0.03, 0.4459], ["In", 0.7588, 0.2406, 0.4523], ["Al", 0.4968, 0.4929, 0.4437], ["In", 0.7817, 0.7703, 0.4463], ["As", 0.1119, 0.3756, 0.4095], ["As", 0.3846, 0.1384, 0.4076], ["As", 0.1101, 0.8802, 0.4053], ["As", 0.3867, 0.6325, 0.4016], ["As", 0.6292, 0.3745, 0.4062], ["As", 0.8966, 0.1243, 0.4067], ["As", 0.6176, 0.8729, 0.4058], ["As", 0.9063, 0.6223, 0.4094], ["Al", 0.0043, 0.2517, 0.3616], ["In", 0.2533, 0.0059, 0.3619], ["Al", 0.003, 0.7498, 0.36], ["In", 0.2471, 0.4994, 0.3616], ["Al", 0.5038, 0.2539, 0.3607], ["In", 0.7532, 0.004, 0.3614], ["Al", 0.5038, 0.753, 0.3593], ["In", 0.7597, 0.5073, 0.362], ["As", 0.1142, 0.125, 0.3152], ["As", 0.3858, 0.375, 0.3152], ["As", 0.1142, 0.625, 0.3152], ["As", 0.3858, 0.875, 0.3152], ["As", 0.6142, 0.125, 0.3152], ["As", 0.8858, 0.375, 0.3152], ["As", 0.6142, 0.625, 0.3152], ["As", 0.8858, 0.875, 0.3152], ["Al", 0.0, 0.0, 0.2702], ["In", 0.25, 0.25, 0.2702], ["Al", 0.0, 0.5, 0.2702], ["In", 0.25, 0.75, 0.2702], ["Al", 0.5, 0.0, 0.2702], ["In", 0.75, 0.25, 0.2702], ["Al", 0.5, 0.5, 0.2702], ["In", 0.75, 0.75, 0.2702], ["As", 0.1142, 0.375, 0.2252], ["As", 0.3858, 0.125, 0.2252], ["As", 0.1142, 0.875, 0.2252], ["As", 0.3858, 0.625, 0.2252], ["As", 0.6142, 0.375, 0.2252], ["As", 0.8858, 0.125, 0.2252], ["As", 0.6142, 0.875, 0.2252], ["As", 0.8858, 0.625, 0.2252], ["Al", 0.0, 0.25, 0.1801], ["In", 0.25, 0.0, 0.1801], ["Al", 0.0, 0.75, 0.1801], ["In", 0.25, 0.5, 0.1801], ["Al", 0.5, 0.25, 0.1801], ["In", 0.75, 0.0, 0.1801], ["Al", 0.5, 0.75, 0.1801], ["In", 0.75, 0.5, 0.1801], ["As", 0.1142, 0.125, 0.1351], ["As", 0.3858, 0.375, 0.1351], ["As", 0.1142, 0.625, 0.1351], ["As", 0.3858, 0.875, 0.1351], ["As", 0.6142, 0.125, 0.1351], ["As", 0.8858, 0.375, 0.1351], ["As", 0.6142, 0.625, 0.1351], ["As", 0.8858, 0.875, 0.1351], ["Al", 0.9966, 0.0032, 0.0872], ["In", 0.2476, 0.2549, 0.0911], ["Al", 0.9953, 0.5044, 0.092], ["In", 0.2487, 0.7586, 0.0865], ["Al", 0.5002, 0.9964, 0.0906], ["In", 0.7595, 0.2425, 0.0882], ["Al", 0.4917, 0.5072, 0.0913], ["In", 0.7448, 0.7591, 0.0897], ["As", 0.1066, 0.3811, 0.0491], ["As", 0.3806, 0.1205, 0.0489], ["As", 0.1087, 0.8855, 0.0387], ["As", 0.3938, 0.6339, 0.0423], ["As", 0.6072, 0.3735, 0.0499], ["As", 0.8933, 0.1269, 0.0371], ["As", 0.61, 0.877, 0.0424], ["As", 0.8923, 0.6363, 0.0445], ["Al", 0.0139, 0.2711, 0.9935], ["In", 0.2155, 0.0538, 0.0002], ["Al", 0.0191, 0.738, 0.9919], ["In", 0.2259, 0.5245, 0.0091], ["Al", 0.521, 0.2183, 0.008], ["In", 0.7436, 0.0008, 0.9956], ["Al", 0.5159, 0.7464, 0.9902], ["In", 0.7169, 0.5348, 0.0163], ["Sc", 0.9266, 0.4526, 0.9108], ["O", 0.612, 0.9703, 0.8119], ["O", 0.8792, 0.5935, 0.6525], ["Er", 0.7246, 0.204, 0.6739], ["Er", 0.4206, 0.7647, 0.6935], ["O", 0.2176, 0.5523, 0.5551], ["Er", 0.3618, 0.9226, 0.9057], ["Er", 0.4355, 0.2001, 0.8465], ["O", 0.8482, 0.3362, 0.6989], ["Er", 0.6983, 0.6332, 0.6705], ["O", 0.6265, 0.157, 0.7312], ["Sc", 0.8722, 0.2667, 0.5639], ["O", 0.4214, 0.3387, 0.6319], ["O", 0.0647, 0.7286, 0.78], ["Er", 0.5621, 0.4171, 0.5854], ["Sc", 0.8455, 0.8399, 0.5373], ["O", 0.8868, 0.8926, 0.4774], ["O", 0.3194, 0.1305, 0.6396], ["Er", 0.8684, 0.5752, 0.553], ["O", 0.2954, 0.0783, 0.8591], ["O", 0.3269, 0.9278, 0.6817], ["O", 0.7393, 0.9168, 0.9387], ["O", 0.0827, 0.9334, 0.8387], ["Er", 0.0382, 0.8885, 0.9009], ["O", 0.3199, 0.8081, 0.5986], ["Sc", 0.2629, 0.3424, 0.7536], ["O", 0.2073, 0.6425, 0.8437], ["O", 0.1322, 0.1997, 0.9754], ["Er", 0.3995, 0.9017, 0.5404], ["Er", 0.2092, 0.6335, 0.9142], ["Sc", 0.5957, 0.1803, 0.9265], ["O", 0.629, 0.1356, 0.9861], ["O", 0.78, 0.2297, 0.5157], ["O", 0.636, 0.6567, 0.9786], ["Er", 0.7294, 0.0924, 0.7833], ["Er", 0.9909, 0.1843, 0.7287], ["O", 0.8598, 0.0919, 0.6943], ["O", 0.5642, 0.2404, 0.5671], ["Sc", 0.8522, 0.9186, 0.698], ["O", 0.466, 0.5596, 0.5612], ["O", 0.6996, 0.51, 0.5542], ["O", 0.1253, 0.6459, 0.9786], ["Sc", 0.147, 0.1203, 0.5341], ["O", 0.6033, 0.4841, 0.6462], ["Er", 0.1701, 0.7228, 0.5672], ["Er", 0.7842, 0.415, 0.7557], ["O", 0.247, 0.0085, 0.5627], ["Sc", 0.9158, 0.1438, 0.875], ["O", 0.6233, 0.2363, 0.8099], ["O", 0.6878, 0.4886, 0.8138], ["O", 0.5326, 0.5918, 0.4812], ["Sc", 0.6139, 0.6445, 0.5299], ["O", 0.8229, 0.2053, 0.6161], ["O", 0.7922, 0.5563, 0.897], ["Sc", 0.57, 0.5676, 0.7702], ["O", 0.6379, 0.7072, 0.8005], ["O", 0.5216, 0.0597, 0.8935], ["O", 0.4213, 0.1123, 0.7844], ["O", 0.7948, 0.9185, 0.7587], ["Er", 0.7097, 0.3386, 0.8548], ["Sc", 0.0369, 0.6186, 0.8297], ["O", 0.7779, 0.7421, 0.591], ["Er", 0.1523, 0.886, 0.7115], ["Sc", 0.4469, 0.9507, 0.7947], ["Er", 0.4453, 0.0696, 0.7028], ["O", 0.8658, 0.9322, 0.6346], ["O", 0.0545, 0.5386, 0.8872], ["O", 0.9785, 0.8001, 0.7004], ["Er", 0.9752, 0.0906, 0.6311], ["O", 0.3144, 0.3232, 0.8811], ["Er", 0.9498, 0.8843, 0.7988], ["O", 0.4219, 0.6129, 0.7991], ["O", 0.9349, 0.5133, 0.7947], ["O", 0.1239, 0.6788, 0.631], ["O", 0.7216, 0.8172, 0.6905], ["Sc", 0.2065, 0.5765, 0.6719], ["Er", 0.9488, 0.7566, 0.6305], ["Sc", 0.4711, 0.1582, 0.609], ["O", 0.026, 0.1874, 0.5715], ["O", 0.7417, 0.161, 0.8938], ["O", 0.539, 0.777, 0.5589], ["O", 0.5058, 0.8995, 0.7382], ["O", 0.1092, 0.9592, 0.6478], ["O", 0.1392, 0.2306, 0.7673], ["Er", 0.6298, 0.0964, 0.5296], ["O", 0.986, 0.7485, 0.5602], ["Er", 0.6829, 0.966, 0.875], ["Er", 0.2595, 0.7367, 0.7896], ["O", 0.408, 0.832, 0.8418], ["Sc", 0.2539, 0.2918, 0.6562], ["Sc", 0.516, 0.2682, 0.7592], ["O", 0.2771, 0.0451, 0.9423], ["Er", 0.3189, 0.4808, 0.8346], ["O", 0.2717, 0.9157, 0.7727], ["O", 0.1762, 0.4452, 0.7951], ["O", 0.7784, 0.5868, 0.7325], ["Sc", 0.5034, 0.6981, 0.8504], ["Er", 0.342, 0.5681, 0.5071], ["Er", 0.1785, 0.0628, 0.8052], ["O", 0.7696, 0.7059, 0.5079], ["O", 0.9077, 0.7356, 0.8442], ["O", 0.1714, 0.5931, 0.4688], ["O", 0.5112, 0.0097, 0.5809], ["O", 0.0438, 0.0047, 0.7518], ["O", 0.9423, 0.3609, 0.9611], ["O", 0.5593, 0.6692, 0.7225], ["O", 0.4209, 0.5752, 0.8841], ["O", 0.0655, 0.5127, 0.7006], ["O", 0.743, 0.9638, 0.5533], ["Er", 0.6597, 0.8837, 0.6076], ["Er", 0.9726, 0.4174, 0.6539], ["O", 0.8444, 0.0177, 0.839], ["O", 0.2952, 0.7586, 0.5099], ["Sc", 0.2631, 0.9703, 0.6245], ["O", 0.9373, 0.4183, 0.5848], ["O", 0.663, 0.7531, 0.8772], ["O", 0.2853, 0.4269, 0.6989], ["O", 0.9876, 0.4868, 0.5084], ["O", 0.0726, 0.2255, 0.6705], ["O", 0.6381, 0.1162, 0.4614], ["O", 0.2472, 0.7117, 0.7184], ["Er", 0.0271, 0.3405, 0.8136], ["O", 0.577, 0.4176, 0.7346], ["O", 0.8771, 0.2532, 0.7812], ["O", 0.3945, 0.3459, 0.7963], ["O", 0.1578, 0.4049, 0.6257], ["O", 0.38, 0.5999, 0.656], ["Er", 0.7602, 0.7292, 0.9335], ["O", 0.4725, 0.276, 0.9633], ["O", 0.5476, 0.7587, 0.6421], ["O", 0.0743, 0.0473, 0.4898], ["O", 0.4516, 0.81, 0.9494], ["O", 0.3876, 0.4174, 0.4689], ["O", 0.5697, 0.1079, 0.6541], ["O", 0.8976, 0.3311, 0.8687], ["O", 0.2006, 0.8184, 0.9127], ["O", 0.5565, 0.315, 0.8887], ["Er", 0.1854, 0.1731, 0.9065], ["Er", 0.4247, 0.4151, 0.9241], ["Sc", 0.6527, 0.8149, 0.7493], ["Sc", 0.4421, 0.6868, 0.6029], ["Sc", 0.7621, 0.6389, 0.8402], ["O", 0.0139, 0.0649, 0.9144], ["O", 0.3838, 0.2419, 0.7172], ["O", 0.4825, 0.994, 0.494], ["O", 0.9407, 0.7758, 0.949], ["Er", 0.1185, 0.4015, 0.5588], ["O", 0.21, 0.2744, 0.5172], ["Er", 0.9621, 0.6303, 0.7312], ["O", 0.2813, 0.493, 0.9511], ["O", 0.0752, 0.1911, 0.8496], ["Sc", 0.4579, 0.4484, 0.6772]]}, "structure_after_r2scan": {"lattice_angstrom": [[11.771, 0.0, 0.0], [0.0, 11.771, 0.0], [0.0, 0.0, 32.672]], "sites_fractional": [["Al", 0.9861, 0.9753, 0.4559], ["In", 0.2651, 0.2803, 0.4582], ["Al", 0.0418, 0.5177, 0.4628], ["In", 0.2374, 0.7397, 0.4493], ["Al", 0.5233, 0.0229, 0.448], ["In", 0.7548, 0.2313, 0.4547], ["Al", 0.4894, 0.4875, 0.4445], ["In", 0.7789, 0.7616, 0.4466], ["As", 0.1089, 0.3709, 0.4107], ["As", 0.3822, 0.1358, 0.4092], ["As", 0.1118, 0.8734, 0.4063], ["As", 0.3845, 0.629, 0.4021], ["As", 0.6265, 0.3691, 0.408], ["As", 0.895, 0.1196, 0.408], ["As", 0.6153, 0.8681, 0.407], ["As", 0.9057, 0.6179, 0.4091], ["Al", 0.0012, 0.2485, 0.3623], ["In", 0.2517, 0.0037, 0.3628], ["Al", 0.0018, 0.7476, 0.3604], ["In", 0.2437, 0.4959, 0.3624], ["Al", 0.5017, 0.2515, 0.3617], ["In", 0.7505, 0.0009, 0.3624], ["Al", 0.5016, 0.7505, 0.3596], ["In", 0.7559, 0.503, 0.3628], ["As", 0.1142, 0.125, 0.3152], ["As", 0.3858, 0.375, 0.3152], ["As", 0.1142, 0.625, 0.3152], ["As", 0.3858, 0.875, 0.3152], ["As", 0.6142, 0.125, 0.3152], ["As", 0.8858, 0.375, 0.3152], ["As", 0.6142, 0.625, 0.3152], ["As", 0.8858, 0.875, 0.3152], ["Al", 0.0, 0.0, 0.2702], ["In", 0.25, 0.25, 0.2702], ["Al", 0.0, 0.5, 0.2702], ["In", 0.25, 0.75, 0.2702], ["Al", 0.5, 0.0, 0.2702], ["In", 0.75, 0.25, 0.2702], ["Al", 0.5, 0.5, 0.2702], ["In", 0.75, 0.75, 0.2702], ["As", 0.1142, 0.375, 0.2252], ["As", 0.3858, 0.125, 0.2252], ["As", 0.1142, 0.875, 0.2252], ["As", 0.3858, 0.625, 0.2252], ["As", 0.6142, 0.375, 0.2252], ["As", 0.8858, 0.125, 0.2252], ["As", 0.6142, 0.875, 0.2252], ["As", 0.8858, 0.625, 0.2252], ["Al", 0.0, 0.25, 0.1801], ["In", 0.25, 0.0, 0.1801], ["Al", 0.0, 0.75, 0.1801], ["In", 0.25, 0.5, 0.1801], ["Al", 0.5, 0.25, 0.1801], ["In", 0.75, 0.0, 0.1801], ["Al", 0.5, 0.75, 0.1801], ["In", 0.75, 0.5, 0.1801], ["As", 0.1142, 0.125, 0.1351], ["As", 0.3858, 0.375, 0.1351], ["As", 0.1142, 0.625, 0.1351], ["As", 0.3858, 0.875, 0.1351], ["As", 0.6142, 0.125, 0.1351], ["As", 0.8858, 0.375, 0.1351], ["As", 0.6142, 0.625, 0.1351], ["As", 0.8858, 0.875, 0.1351], ["Al", 0.9957, 0.0023, 0.0867], ["In", 0.2466, 0.2551, 0.0903], ["Al", 0.9962, 0.5029, 0.0906], ["In", 0.2491, 0.7567, 0.0865], ["Al", 0.4984, 0.9971, 0.0899], ["In", 0.759, 0.2435, 0.0874], ["Al", 0.4911, 0.5071, 0.0901], ["In", 0.7441, 0.7588, 0.0894], ["As", 0.1068, 0.3795, 0.0465], ["As", 0.3756, 0.1172, 0.0468], ["As", 0.1054, 0.8789, 0.0386], ["As", 0.3919, 0.6342, 0.0403], ["As", 0.6047, 0.3721, 0.0477], ["As", 0.8927, 0.1264, 0.0357], ["As", 0.6085, 0.8772, 0.0422], ["As", 0.8866, 0.6336, 0.0432], ["Al", 0.0176, 0.2654, 0.9909], ["In", 0.2103, 0.0464, 0.9981], ["Al", 0.0102, 0.7335, 0.991], ["In", 0.2241, 0.5249, 0.0052], ["Al", 0.516, 0.2179, 0.0064], ["In", 0.7399, 0.0009, 0.9939], ["Al", 0.5148, 0.7516, 0.989], ["In", 0.7116, 0.5346, 0.0127], ["Sc", 0.9127, 0.4391, 0.9077], ["O", 0.6043, 0.9469, 0.8086], ["O", 0.8698, 0.6038, 0.66], ["Er", 0.7184, 0.1876, 0.6774], ["Er", 0.4163, 0.7553, 0.6939], ["O", 0.2144, 0.5405, 0.557], ["Er", 0.3503, 0.9051, 0.9038], ["Er", 0.419, 0.188, 0.8459], ["O", 0.8424, 0.3187, 0.7005], ["Er", 0.6886, 0.6298, 0.6744], ["O", 0.6165, 0.135, 0.733], ["Sc", 0.8668, 0.2511, 0.5673], ["O", 0.4328, 0.3297, 0.6352], ["O", 0.0652, 0.7162, 0.7766], ["Er", 0.5597, 0.407, 0.5875], ["Sc", 0.8462, 0.8237, 0.537], ["O", 0.8877, 0.8804, 0.477], ["O", 0.3265, 0.1143, 0.6413], ["Er", 0.865, 0.5611, 0.555], ["O", 0.2803, 0.0687, 0.8594], ["O", 0.3147, 0.9151, 0.6838], ["O", 0.7275, 0.914, 0.9373], ["O", 0.0643, 0.9277, 0.8449], ["Er", 0.061, 0.9033, 0.9106], ["O", 0.3171, 0.799, 0.5997], ["Sc", 0.251, 0.3282, 0.7535], ["O", 0.2006, 0.622, 0.8412], ["O", 0.1394, 0.1972, 0.9731], ["Er", 0.3973, 0.8922, 0.5429], ["Er", 0.1752, 0.6155, 0.9106], ["Sc", 0.5791, 0.1658, 0.9247], ["O", 0.6229, 0.1336, 0.9844], ["O", 0.778, 0.2143, 0.5181], ["O", 0.6357, 0.6641, 0.9768], ["Er", 0.7249, 0.0822, 0.785], ["Er", 0.9781, 0.1595, 0.7311], ["O", 0.8473, 0.0718, 0.6959], ["O", 0.5651, 0.2296, 0.5683], ["Sc", 0.8369, 0.8984, 0.7009], ["O", 0.4643, 0.5476, 0.5624], ["O", 0.6981, 0.4953, 0.5549], ["O", 0.1081, 0.6346, 0.9755], ["Sc", 0.1405, 0.108, 0.5368], ["O", 0.5981, 0.4899, 0.6445], ["Er", 0.1681, 0.709, 0.5707], ["Er", 0.7789, 0.3983, 0.7562], ["O", 0.2488, 0.0007, 0.5646], ["Sc", 0.8995, 0.1328, 0.8748], ["O", 0.6086, 0.2159, 0.8103], ["O", 0.6842, 0.4703, 0.8143], ["O", 0.5259, 0.5841, 0.4826], ["Sc", 0.6127, 0.6315, 0.5309], ["O", 0.8129, 0.1914, 0.6194], ["O", 0.7876, 0.5575, 0.8998], ["Sc", 0.5655, 0.549, 0.7691], ["O", 0.6245, 0.6896, 0.8005], ["O", 0.5048, 0.0457, 0.8903], ["O", 0.4099, 0.099, 0.7854], ["O", 0.7957, 0.9145, 0.763], ["Er", 0.6915, 0.3186, 0.8536], ["Sc", 0.0338, 0.5915, 0.8201], ["O", 0.7773, 0.7272, 0.5887], ["Er", 0.1411, 0.8674, 0.7146], ["Sc", 0.4284, 0.9379, 0.7955], ["Er", 0.4365, 0.0534, 0.7022], ["O", 0.8445, 0.911, 0.6371], ["O", 0.0374, 0.5149, 0.8791], ["O", 0.9699, 0.7882, 0.7011], ["Er", 0.9585, 0.0707, 0.6339], ["O", 0.3005, 0.3117, 0.8797], ["Er", 0.9435, 0.8658, 0.8025], ["O", 0.4125, 0.5986, 0.7977], ["O", 0.9328, 0.4831, 0.7848], ["O", 0.1184, 0.6682, 0.6327], ["O", 0.7035, 0.7994, 0.7032], ["Sc", 0.2027, 0.5708, 0.6754], ["Er", 0.9444, 0.7483, 0.6314], ["Sc", 0.4764, 0.142, 0.6097], ["O", 0.0117, 0.1586, 0.5743], ["O", 0.7239, 0.1505, 0.8918], ["O", 0.5379, 0.7669, 0.5597], ["O", 0.4882, 0.8789, 0.7406], ["O", 0.0961, 0.9432, 0.6487], ["O", 0.1245, 0.2157, 0.7679], ["Er", 0.6294, 0.0845, 0.5307], ["O", 0.9869, 0.7362, 0.5619], ["Er", 0.6687, 0.9537, 0.8741], ["Er", 0.2549, 0.7211, 0.7893], ["O", 0.3982, 0.8176, 0.8424], ["Sc", 0.2826, 0.2824, 0.658], ["Sc", 0.5053, 0.248, 0.7592], ["O", 0.219, 0.0046, 0.9361], ["Er", 0.3128, 0.4683, 0.833], ["O", 0.2565, 0.9016, 0.776], ["O", 0.1645, 0.4299, 0.7955], ["O", 0.7584, 0.5671, 0.7337], ["Sc", 0.4957, 0.6824, 0.8489], ["Er", 0.3395, 0.5607, 0.5099], ["Er", 0.1609, 0.0481, 0.8071], ["O", 0.7687, 0.6903, 0.5072], ["O", 0.8945, 0.7022, 0.8316], ["O", 0.1703, 0.5859, 0.4705], ["O", 0.5179, 0.9965, 0.5806], ["O", 0.0369, 0.9873, 0.7551], ["O", 0.9457, 0.3511, 0.9572], ["O", 0.5272, 0.6191, 0.7163], ["O", 0.433, 0.5478, 0.8792], ["O", 0.0585, 0.4953, 0.6979], ["O", 0.7422, 0.9491, 0.5515], ["Er", 0.6573, 0.8695, 0.6042], ["Er", 0.983, 0.3756, 0.656], ["O", 0.8273, 0.0026, 0.8404], ["O", 0.2954, 0.748, 0.5126], ["Sc", 0.2529, 0.9582, 0.6267], ["O", 0.9376, 0.4046, 0.5879], ["O", 0.6603, 0.7502, 0.8762], ["O", 0.2911, 0.4216, 0.7006], ["O", 0.9846, 0.4824, 0.5104], ["O", 0.0429, 0.2026, 0.672], ["O", 0.6332, 0.109, 0.4636], ["O", 0.2447, 0.7012, 0.7189], ["Er", 0.0158, 0.3228, 0.8124], ["O", 0.5742, 0.3937, 0.7356], ["O", 0.8643, 0.2275, 0.7819], ["O", 0.3822, 0.3301, 0.7955], ["O", 0.16, 0.3683, 0.6253], ["O", 0.3695, 0.5976, 0.6543], ["Er", 0.7587, 0.7308, 0.9322], ["O", 0.4587, 0.2652, 0.9613], ["O", 0.5469, 0.7547, 0.6436], ["O", 0.0745, 0.037, 0.4905], ["O", 0.4493, 0.8167, 0.9487], ["O", 0.3798, 0.413, 0.4702], ["O", 0.5669, 0.0913, 0.6563], ["O", 0.8788, 0.3187, 0.8656], ["O", 0.204, 0.7916, 0.9075], ["O", 0.5388, 0.2987, 0.8867], ["Er", 0.1693, 0.1661, 0.9043], ["Er", 0.4104, 0.4016, 0.9215], ["Sc", 0.6459, 0.8247, 0.7614], ["Sc", 0.4425, 0.6778, 0.6042], ["Sc", 0.7508, 0.6226, 0.8415], ["O", 0.9971, 0.0749, 0.9173], ["O", 0.3648, 0.2188, 0.7172], ["O", 0.4788, 0.9845, 0.4961], ["O", 0.9424, 0.7836, 0.9468], ["Er", 0.1158, 0.3921, 0.5612], ["O", 0.1977, 0.2658, 0.5195], ["Er", 0.9415, 0.6114, 0.7248], ["O", 0.2718, 0.4939, 0.9456], ["O", 0.063, 0.1781, 0.8492], ["Sc", 0.4643, 0.4651, 0.6812]]}, "definitions": "The barrier for holes is the channel's valence edge less the insulator's, and that for electrons is the insulator's conduction edge less the channel's. By our own rule, the glass's valence edge passes over one filled level for every 20 anions, which in oxides usually puts it 0.2 to 0.7 eV under the highest, and with nitrogen can put it further. Its conduction edge passes over up to as many empty levels that are spread over fewer than ten atoms.", "run_times": ["r²SCAN and HSE06 on the channel's crystal in our DFT code (8 atoms): 322 s on 16 vCPUs (Intel Xeon).", "melt, quench and vibrations of the glass with PET-MAD, 6 runs (100 atoms): 1,440 to 1,552 s each on 4 vCPUs (AMD EPYC).", "r²SCAN relaxation of the glass in our DFT code, 6 runs (100 atoms): 125 to 453 s each on 16 vCPUs (AMD EPYC, Intel Xeon).", "levels of the glass in our DFT code, once with HSE06 and twice with dielectric-dependent PBE0, 6 runs (100 atoms): 222 to 669 s each on 16 vCPUs (AMD EPYC, Intel Xeon).", "melt and quench of the insulator on the channel with PET-MAD, 10 runs (240 atoms): 545 to 1,238 s each on 16 vCPUs (AMD EPYC, Intel Xeon).", "r²SCAN relaxation of the stack in our DFT code, 10 runs (240 atoms): 310 to 1,256 s each on 16 vCPUs (Intel Xeon)."]}